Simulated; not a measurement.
{"formula": "CaAgAl4", "space_group": "Cmcm", "property": "optical response and colour of a metal", "method": {"name": "r²SCAN", "program": "dft", "known_error": "In our tests on 21 metals, its reflectance near 633 nm missed the measured one by 4 percentage points in the median, but by 19 to 28 in copper, TiN and AuAl₂, and in an earlier test by 38 in VN."}, "notes": ["The spectrum is that of independent particles, without local fields or spin–orbit coupling. The free electrons' damping isn't calculated, but taken as 0.1 eV. The transitions between bands are smeared by 0.1 eV, and their lifetimes, which would smooth peaks and dips, are left out.", "A reflectance is a flat surface's at normal incidence, and the colour is that of its mirror reflection in daylight. They and ε are means over polarisations. The film is free-standing and has that mean ε, and the sunlight is AM1.5G. The sphere is far smaller than the wavelength, and a value for a range is a mean over photon energy.", "The lowest plasmon is taken as the first energy at which ε₁ rises through zero with an ε₂ under 2, or under 5 if that zero is sharp. The strongest peak of energy loss can lie far higher. Over 8 eV ε₁ often grazes zero, so the plasmon can be many eV wide, and another zero could have counted. Its energy hasn't been tested against measurement."], "structure": {"cell": {"a": 4.244, "b": 15.76, "c": 6.946}, "sites": [["Ca", "4c", 0, 0.3789, 0.25], ["Ag", "4c", 0, 0.7302, 0.25], ["Al", "4a", 0, 0, 0], ["Al", "4c", 0, 0.5677, 0.25], ["Al", "8f", 0, 0.1742, 0.0566]], "relaxed_in": "r²SCAN", "starting_structure": "a calculated one from the Alexandria database"}, "values": {"unscreened_plasma_energy_of_free_electrons_eV": 4.48, "least_unscreened_plasma_energy_over_polarisations_eV": 3.36, "polarisation_of_plasmon_and_onset": "along a", "lowest_plasmon_eV": 13.49, "interband_onset_eV": null, "reflectance_percent": {"450 nm": 68, "550 nm": 68, "633 nm": 67, "650 nm": 66}, "permittivity_at_633_nm": {"ε1": -9.4, "ε2": 35}, "interband_ε2": {"0.5 eV": 80, "0.75 eV": 62, "1 eV": 43, "1.25 eV": 35, "1.5 eV": 35, "2 eV": 34, "3 eV": 15, "5 eV": 3.8}, "plasmonic_quality_−ε1/ε2_at_633_nm": 0.27, "colour_CIELAB": {"L*": 86, "a*": 0, "b*": -1, "C*": 1}, "sunlight_absorbed_by_an_opaque_piece_percent": 32, "daylight_through_a_10_nm_film_percent": 14, "width_of_hyperbolic_range_eV": 0.0, "absorption_of_a_small_sphere_in_water_um2_per_um3": {"400 to 700 nm": 10, "700 to 1350 nm": 3.7}, "mean_interband_ε2_from_800_to_2500_nm": 48}, "ground_state": {"method": "r²SCAN", "program": "dft", "energy_above_hull_meV_per_atom": 68, "magnetic_order": "none"}, "notes_on_the_results": {"notes": ["The free electrons' plasma energy is 4.48 eV (5.7 along a, 3.4 along b and 4.1 along c). The plasmon is given for light polarised along a, where the crystal conducts best. With the transitions between bands, the lowest plasmon lies at 13.49 eV, where that polarisation's ε₁ rises through zero and ε₂, with the free electrons' part, is 0.38.", "For light polarised along a, the ε₂ of the transitions between bands is already over 1 at 0.3 eV, the lowest energy that is looked at, so no onset is given. A clear window, in which it stays under 1 just above the plasmon, is looked for only where the plasmon lies under 5 eV.", "At 633 nm, depending on the polarisation, it reflects 64% along a, 66% along b and 71% along c, a contrast of 7 points.", "The absorption of a small sphere of it in water has no strong, clear peak between 0.5 and 5 eV, but rises to 92 μm² per μm³ by 5 eV. The sphere's plasmon needs ε₁ near −3.5 and a small ε₂.", "From 1.22 eV to 1.79 eV, ε₁ is negative for one polarisation and positive for another, and that is the widest of several such stretches. But to count as hyperbolic it has to be larger in size than ε₂ in both, and no such range is 0.05 eV wide. Within that stretch it comes nearest at 1.36 eV, where ε is −13 + 31i along a, 1.6 + 38i along b and 4.8 + 37i along c."]}, "run_times": {"this_property": ["r²SCAN single point with independent-particle optics (12 atoms, 320 k-points, 80-point k-mesh for the optics, 120 bands, k·p interpolation between the k-points): 84 s on 4 vCPUs (AMD EPYC)."]}}